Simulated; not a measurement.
{"formula": "YCo5", "space_group": "P6/mmm", "property": "vacancy", "of": {"defect": "Y vacancy", "charge": 0}, "method": {"name": "r²SCAN supercell, relaxed in a fixed cell", "program": "dft", "known_error": "In 25 pure metals the vacancy's energy was 0.3 eV from the measured one on average and up to 1.1 eV off; no alloy or metallic compound was checked, and of magnetic compounds only two oxides, whose O vacancies were 0.3 and 0.9 eV too high."}, "notes": ["The remaining notes are on the crystal's structure and ground state.", "A real form can lie above another if it is made at high pressure or temperature. DFT can also misrank two forms, as r²SCAN puts rutile above anatase, and hcp Co above bcc.", "r²SCAN puts the magnetic metals Cr, Fe and Co too low in energy beside many of their compounds, so one that has been made can seem unstable, most of all where that element is among its competing phases.", "r²SCAN can give a metal moments that are too large, or that the real one lacks, and can choose the wrong order."], "caution": "Some of these results are doubtful; see the notes after them.", "structure": {"cell": {"a": 4.95, "c": 3.893}, "sites": [["Y", "1a", 0, 0, 0], ["Co", "2c", "1/3", "2/3", 0], ["Co", "3g", 0.5, 0, 0.5]], "relaxed_in": "r²SCAN", "starting_structure": "a measured one from the Crystallography Open Database"}, "values": {"formation_energy_with_its_atom_put_in_its_element_eV": null, "element_as": null, "change_of_net_moment_muB": null}, "ground_state": {"method": "r²SCAN", "program": "dft", "energy_above_hull_meV_per_atom": 24, "magnetic_order": "ferromagnetic"}, "notes_on_the_results": {"notes": ["Those differ slightly, which adds to the error of any difference between the runs, and can by itself fail a check.", "Its energy isn't settled. The crystal itself has a lower form, into which the defect lets it relax. With the atom put back, the supercell of 54 atoms relaxes to 9 meV per atom under the crystal, or 0.50 eV in all. There Co has moved furthest, by 0.03 Å, and to within 0.1 Å the space group is P6/mmm. In a metal, so small a gain may come from the sampling of k-points. In a supercell of 54 atoms that repeats every 9.4 Å, the calculation gave 3.20 eV for the vacancy, against hcp Y (space group P6_3/mmc, ferromagnetic in r²SCAN, unlike the real metal; the moments lower that metal by about 40 meV per Y atom). The vacancy is set against the supercell relaxed without it, which lies 0.50 eV under the undistorted crystal. The cell's net moment changed by +1.77 μB. A lone vacancy's energy in this crystal may be very different, so nothing here counts as a value. A learned potential (PET-OMat) gave DFT its first guess.", "The remaining notes are on the crystal's structure and ground state.", "The search of magnetic orders also led to another form, with space group Cmmm and 13.86 Å³ per atom, which is 11 meV per atom lower.", "Another structure of this formula, one built by analogy with a form of LaCo₅, in space group Imma, lies 12 meV per atom below the crystal."]}, "run_times": {"this_property": ["The learned potential PET-OMat, relaxations of a supercell with a vacancy (53 atoms, 1 defect position): 30 s on 16 vCPUs (AMD EPYC).", "r²SCAN relaxation in a fixed cell, 2 runs (3×3×3 k-mesh, spin-polarised): 64 s (54 atoms, 5 steps) and 87 s (53 atoms, 8 steps) on 16 vCPUs (AMD EPYC).", "r²SCAN single point, 2 runs (6 atoms, spin-polarised): 21 s (243 k-points) and 97 s (1,944 k-points) on 4 vCPUs (AMD EPYC).", "r²SCAN single point, 3 runs (spin-polarised): from 47 s (53 atoms, 3×3×3 k-mesh) to 3.5 min (54 atoms, 6×6×6 k-mesh) on 16 vCPUs (AMD EPYC), summing to 7.1 min.", "Together these used 2.8 vCPU-hours.", "Its runs, timed or not, include those on the perfect crystal, but not any shared ones behind its element's energy."]}}